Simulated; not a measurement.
{"formula": "Mg3NiPd2Ga3", "space_group": "P-62m", "property": "Bader charges", "method": {"name": "r²SCAN, with Bader's analysis of the density", "program": "our DFT code", "known_error": "In our tests on over 100 crystals, our DFT code's and VASP's mean charges of an element differed by 0.01 e in the median, and by about 0.3 e at most, in perchlorates, where our DFT code's match a calculation with all the electrons."}, "notes": ["A Bader charge is not an oxidation state: in a salt it's usually smaller, and in an alloy it also counts how the atoms share the space.", "Our own script averages the atoms' charges, and gives any maximum of the density on a bond between two like atoms of a non-metal or metalloid to those atoms.", "Electrons between the atoms, as in an electride, count as an atom's unless the density has a maximum there."], "structure": {"cell": {"a": 7.196, "c": 3.138}, "sites": [["Mg", "3f", 0.3863, 0, 0], ["Ni", "1a", 0, 0, 0], ["Pd", "2d", "1/3", "2/3", 0.5], ["Ga", "3g", 0.7324, 0, 0.5]], "relaxed_in": "r²SCAN", "starting_structure": "a calculated one from the Alexandria database"}, "values": {"mean_charges_e": {"Mg": 1.59, "Ni": -0.92, "Pd": -1.61, "Ga": -0.21}, "mean_basin_volumes_Å3": {"Mg": 5.7, "Ni": 16.9, "Pd": 25.7, "Ga": 18.4}}, "ground_state": {"method": "r²SCAN", "program": "our DFT code", "energy_above_hull_meV_per_atom": 38, "magnetic_order": "none"}, "run_times": {"this_property": ["Our DFT code, r²SCAN single point with Bader charges (9 atoms, 784 k-points): 29 s on 4 vCPUs (AMD EPYC)."]}}